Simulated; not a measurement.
{"property": "binding of a point defect to a dislocation", "host": "Si", "host_structure": "diamond-cubic", "dislocation": "Frank partial of vacancy type", "burgers_vector": "1/3⟨111⟩, 3.14 Å long", "line": "⟨110⟩", "fault_plane": "{111}", "form": "5/7 ring, with every atom fourfold (rings as seen along the line), which in r²SCAN lies 0.07 eV/Å above the lowest form found", "defect": "Sb in place of Si", "series": ["Substitutes for Si, and its vacancy, at the Frank partial of vacancy type in Si, by defect", "Sb in place of Si at the dislocations of Si, by dislocation", "Substitutional Sb at the Frank partial of vacancy type in diamond-cubic elements, by host"], "definition": "The defect's energy in the perfect crystal less that at its best place found at the core, each over the same cell without it, so that a positive value means attraction. The defect is defined by the atoms added and removed, and may take any shape. The main value has the Fermi level at the middle of each method's own gap, and on each side the charge that HSE06 makes stable there, among those found. The cores' own bands keep their filling.", "cell": "A periodic cell of 616 atoms, 15.4 Å long along the line, has two straight dislocations of opposite sign, joined by a ribbon of intrinsic stacking fault. Each lies 16 Å from the nearest other, and the cell was strained to cancel its mean stress, except along the line. One dislocation takes the defect.", "method": "Plane-wave PAW DFT in our DFT code, at 0 K, with no vibrations or spin–orbit coupling. Every run has a cutoff of 330 eV (the middle of its fade, and below the program's default for many elements) and Gaussian smearing of 0.01 eV. r²SCAN relaxed the structures, at its own lattice. The values in HSE06 and a dielectric-dependent r²SCAN hybrid (8.5% exact exchange, which is 1/ε∞ in r²SCAN) are single points on those. Each supercell's energy follows our DFT code's search for lower electronic states, magnetic ones included. The reference is a perfect supercell of 576 atoms with the same length along the line. Forces are under 0.02 eV/Å, at the k-point (¼, ¼, ¼). Charged cells have Kumagai and Oba's correction, with r²SCAN's static permittivity (a mean of 11.7), and the two cells are aligned by the potential at the atoms farthest from the cores. A charge counts only where our own test finds its carriers bound to the defect, and not spread through the cell or along a core. A carrier that only a hybrid's own relaxation would trap is missed.", "search": "At the core the learned potential PET-MAD made 65 relaxations, from unlike sites and from random leaps. At each charge of the main search another learned potential relaxed 45 starts. DFT relaxed 15 structures: the lowest of those and some sites picked for their strain or bonding, and at other charges its own lowest and some with a bond opened. The perfect crystal was searched likewise, with 3 in DFT.", "known_errors": "This kind of calculation missed its small check against measurements. In Si, r²SCAN binds neutral O 44% and neutral B 90% more strongly than measured, and neutral Au 53% more weakly, though measurements average over sites. A weaker check of sites, mostly against images of nitride alloys, passed with 9 of 10: in eight cases in GaN, AlN and diamond (four from one experiment) r²SCAN puts the solute on the observed side of the core, as its size alone would, and in GaN it picks the dislocation that gathers more Al, but not the one that gathers more Mg. Binding energies in other hosts, and the charge levels, are unchecked. In 15 repeats, a cell with 1.8 times the atoms changed r²SCAN's binding by 0.025 eV (3%) on average, and by up to 0.08 eV (20%) for a charged dopant in GaAs. In 5, a longer line changed it by 0.016 eV (1%) on average. In 29 random cases, two searches from different seeds, one twice as wide and neither with exchanges of atoms, gave main values within 0.05 eV in 25. For a vacancy and an interstitial in SiC they differed by 0.6 and 0.7 eV (19 and 66%). In 6 cases the energy at some charge differed by over 0.1 eV, so the other charges and the levels are less sure. On 67 bindings in 14 semiconductors, r²SCAN in VASP differed by 0.024 eV (2%) on average, and at most by 0.18 eV (43%), for Cu in InP. That leaves out five in which VASP ended in another spin state, and those in which it gave no value. In 58 tests of r²SCAN, PBEsol and RPBE on small cells, these settings gave forces within 0.5% of those at 600 eV with the default cores.", "charge": {"at_the_core": 1, "in_the_perfect_crystal": 1}, "binding_energy_eV": {"r²SCAN": 0.49, "HSE06": 0.46, "dielectric-dependent r²SCAN hybrid": 0.48}, "agreement": "All find attraction. They span 0.03 eV, or 6% of their mean size.", "by_charge": {"+1": {"r²SCAN at the core": "4 Si at 2.60–2.77 Å, 0.0 μB", "r²SCAN in the perfect crystal": "4 Si at 2.56 Å, 0.0 μB", "binding_eV": {"r²SCAN": 0.49, "HSE06": 0.46}}, "0": {"r²SCAN at the core": "4 Si at 2.60–2.79 Å, 1.0 μB, but not stable while the clean core is neutral, so the core itself may hold these carriers", "r²SCAN in the perfect crystal": "leaves electrons in a band"}, "−1": {"r²SCAN at the core": "4 Si at 2.58–2.72 Å, 0.0 μB, but not stable while the clean core is neutral, so the core itself may hold these carriers", "r²SCAN in the perfect crystal": "leaves electrons in a band"}, "−3": {"r²SCAN at the core": "leaves electrons in a band", "r²SCAN in the perfect crystal": "not calculated"}}, "charge_levels": {"about": "Transitions between the charges that count, in eV above the perfect crystal's valence edge, so with no shallow, hydrogen-like ones. HSE06 has only the charges that r²SCAN makes stable in or near its gap, at the core or in the crystal. The core's are given only within the window in which the clean core stays neutral, as judged by the clean array's bands and by opening a bond to trap two carriers.", "r²SCAN": {"crystal's_gap": 0.77, "in_the_perfect_crystal": "none found", "window": [0.15, 0.54], "at_the_core": "none found", "binding_eV_with_the_Fermi_level_at_the_window's_ends": [0.49, 0.49]}, "HSE06": {"crystal's_gap": 1.15, "in_the_perfect_crystal": "none found", "window": [0.17, 0.92], "at_the_core": "none found", "binding_eV_with_the_Fermi_level_at_the_window's_ends": [0.46, 0.47]}}, "by_place": {"about": "r²SCAN's binding at each unlike place that it relaxed, with the charge +1 there and in the perfect crystal.", "columns": ["x from the core's middle (Å)", "y", "the clean site's volume (% over the crystal's)", "nearest atoms", "binding (eV)"], "rows": [[2.6, 2.6, 9.8, "4 Si at 2.60–2.77 Å", 0.49], [2.8, 0.1, 4.9, "4 Si at 2.58–2.77 Å", 0.4], [1.6, -3.4, 7.9, "4 Si at 2.57–2.70 Å", 0.33], [-0.3, -0.1, -3.4, "4 Si at 2.53–2.62 Å", 0.11], [-7.3, 10.8, 0.2, "4 Si at 2.54–2.59 Å", 0.05, "between the dislocations"], [-3.2, 0.9, -10.0, "4 Si at 2.48–2.52 Å", -0.28]]}, "structures_in_r²SCAN": {"about": "Of the main states. Atoms are given in Å from the guest, with z along the line, and at the core y normal to {111}. The crystal's nearest neighbours are 2.36 Å apart. A Löwdin charge depends on its basis, and suits only a comparison of the two places.", "clean_core": {"period_ang": 3.85, "in_7.70_ang_of_line": {"rings_of_3_4_5_or_7_atoms": {"5": 4, "7": 6}, "atoms_without_their_four_usual_neighbours": {}}, "shortest_and_longest_bonds_ang": {"Si–Si": [2.26, 2.56]}, "least_and_greatest_bond_angle_deg": [85, 134]}, "at_the_core": {"ang_from_the_core's_middle": 3.7, "side": "away from the extra half-plane (stretched)", "clean_site's_Voronoi_volume_percent_over_the_crystal's": 9.8, "clean_site's_neighbours": {"Si": 4}, "electron's_potential_energy_at_the_clean_site_over_the_far_atoms'_eV": -0.42, "nearest_atoms": "4 Si at 2.60–2.77 Å", "ang_off_its_site": 0.07, "host_atoms_that_moved_over_0.3_bonds": 0, "Lowdin_charge_e": 0.28, "moment_added_to_the_cell_muB": 0.0, "charge_correction_eV": 0.06, "atoms": ["Sb 0.00 0.00 0.00", "Si -1.05 1.20 -2.05", "Si 2.46 0.86 -0.03", "Si -1.05 1.22 2.12", "Si 0.16 -2.75 -0.34", "Si -3.32 0.82 -1.68", "Si 0.04 0.05 3.87", "Si 0.03 0.05 -3.91", "Si 3.48 -0.04 1.90", "Si -3.47 -1.47 -1.36", "Si -0.90 -3.57 1.58", "Si 3.48 -0.03 -2.00", "Si 2.35 3.27 0.01", "Si -2.91 -2.72 0.63", "Si -3.33 0.83 2.20", "Si 2.43 -3.32 -0.20", "Si -0.97 3.60 -1.87"]}, "in_the_perfect_crystal": {"nearest_atoms": "4 Si at 2.56 Å", "ang_off_its_site": 0.0, "host_atoms_that_moved_over_0.3_bonds": 0, "Lowdin_charge_e": 0.34, "moment_added_to_the_cell_muB": 0.0, "charge_correction_eV": 0.07, "atoms": ["Sb 0.00 0.00 0.00", "Si 1.21 -0.85 -2.09", "Si 1.21 -0.85 2.09", "Si -2.41 -0.85 0.00", "Si 0.00 2.56 0.00", "Si -0.01 0.01 3.90", "Si -0.01 0.01 -3.90", "Si -3.37 0.01 1.96", "Si -3.37 0.01 -1.96", "Si -2.24 -3.19 0.00", "Si 1.12 -3.19 -1.94", "Si 3.39 0.01 1.94", "Si 1.12 -3.20 1.94", "Si 3.39 0.01 -1.94", "Si -1.13 3.18 1.96", "Si -1.13 3.18 -1.96", "Si 2.27 3.18 0.00"]}}, "run_times": ["r²SCAN relaxation of the host alone in the dipole's cell, with a search for lower electronic states, in our DFT code (616 atoms): 462 s on 32 vCPUs (AMD EPYC).", "a search of a defect's sites and shapes, with the learned potential PET-MAD, 2 runs (576 to 616 atoms): 140 to 154 s each on 16 vCPUs (AMD EPYC, Intel Xeon).", "r²SCAN relaxation of the defect in the dipole's cell, with a search for lower electronic states, in our DFT code, 15 runs (616 atoms): 29 to 83 s each on one H100.", "relaxations with a learned potential, and not DFT, 7 runs (576 to 616 atoms): 4 to 9 s each on one shared H100.", "HSE06 single point of the defect in the dipole's cell, with a search for lower electronic states, in our DFT code, 3 runs (616 atoms): 51 to 144 s each on one H100.", "HSE06 single point of the host alone in the dipole's cell, with a search for lower electronic states, in our DFT code (616 atoms): 51 s on one H200.", "r²SCAN relaxation of carriers that the clean core traps, in the dipole's cell, with a search for lower electronic states, in our DFT code, 2 runs (616 atoms): 401 to 707 s each on 32 vCPUs (AMD EPYC).", "dielectric-dependent r²SCAN hybrid single point of the defect in the dipole's cell, with a search for lower electronic states, in our DFT code (616 atoms): 68 s on one H100.", "dielectric-dependent r²SCAN hybrid single point of the host alone in the dipole's cell, with a search for lower electronic states, in our DFT code (616 atoms): 67 s on one H200.", "r²SCAN relaxation of the host alone in the perfect supercell, with a search for lower electronic states, in our DFT code (576 atoms): 321 s on 32 vCPUs (AMD EPYC).", "r²SCAN relaxation of the defect in the perfect supercell, with a search for lower electronic states, in our DFT code, 3 runs (576 atoms): 315 to 526 s each on 32 vCPUs (AMD EPYC).", "HSE06 single point of the defect in the perfect supercell, with a search for lower electronic states, in our DFT code (576 atoms): 41 s on one H200.", "HSE06 single point of the host alone in the perfect supercell, with a search for lower electronic states, in our DFT code (576 atoms): 47 s on one H100.", "dielectric-dependent r²SCAN hybrid single point of the defect in the perfect supercell, with a search for lower electronic states, in our DFT code (576 atoms): 63 s on one H200.", "dielectric-dependent r²SCAN hybrid single point of the host alone in the perfect supercell, with a search for lower electronic states, in our DFT code (576 atoms): 56 s on one H200."]}